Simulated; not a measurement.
{"formula": "SrHfO3", "space_group": "I4/mcm", "property": "point defect", "of": {"defect": "O vacancy", "site": ["O", "4a", 0, 0, 0.25]}, "method": {"name": "DD-RSH-CAM supercell at one k-point, with the atoms held where r²SCAN left them after a search in PBEsol, and corrected for its size", "program": "VASP 6.6.1, with our DFT code for the band gap and the permittivities, and pydefect 0.10.1 for the correction", "known_error": "Seven anion vacancies' levels were 0.2 eV from measured ones on average."}, "notes": ["The remaining notes are on the crystal's structure and ground state.", "A real form can lie above another if it is made at high pressure or temperature. DFT can also misrank two forms, as r²SCAN puts rutile above anatase, and hcp Co above bcc.", "The gap in r²SCAN is typically 20 to 30% too narrow, by our tests.", "With spin–orbit coupling a gap in r²SCAN is usually too narrow, so it needn't be nearer the real one than the gap without."], "caution": "Some of these results are doubtful; see the notes after them.", "values": {"host_band_gap_eV": 7.06, "stable_charges": [2, 1, 0], "further_charges_may_be_stable": true, "transition_levels": [{"charges": "+2/+1", "above_valence_band_eV": 4.36, "below_conduction_band_eV": 2.7}, {"charges": "+1/0", "above_valence_band_eV": 5.11, "below_conduction_band_eV": 1.95}]}, "structure": {"cell": {"a": 5.742, "c": 8.295}, "sites": [["Sr", "4b", 0, 0.5, 0.25], ["Hf", "4c", 0, 0, 0], ["O", "4a", 0, 0, 0.25], ["O", "8h", 0.1958, 0.6958, 0]], "relaxed_in": "r²SCAN", "starting_structure": "a calculated one from the Materials Project"}, "ground_state": {"method": "r²SCAN", "program": "our DFT code", "energy_above_hull_meV_per_atom": 7, "magnetic_order": "none"}, "notes_on_the_results": {"notes": ["The perfect crystal gains by a distortion that a defect or a carrier set off in another calculation, so it is probably unstable at 0 K, and these numbers are for the undistorted form.", "Charges from +2 to 0 were calculated, in a supercell of 60 atoms whose images lie 10.0 Å apart. There, at one mean-value k-point, away from Γ, VASP relaxed eight defect structures with PBEsol, and then, with r²SCAN, the best at each charge that the defect held. A relaxation stops, often at its first step in the second functional, once it is predicted to gain under 4 meV more in the first or 8 meV in the second, and that gain is counted. One that runs out of steps may have up to 50 meV left. The size correction (after Kumagai and Oba) uses a static permittivity of 26 to 38 by axis. Of two sites it is on the one that is lowest at a charge of +2, by 0.08 eV in PBEsol. Its other charges were started only there, and on another site its levels may differ.", "VASP then ran DD-RSH-CAM on three of the defect's structures and on the perfect cell, with the atoms held. Those are the states that were stable in r²SCAN or might become so, and the hybrid hasn't tested any other charge. The valence-band top is the perfect cell's highest level, moved by r²SCAN's step from its k-point to the true top, and the gap of 7.1 eV is DD-RSH-CAM's by our DFT code. These values leave out spin–orbit coupling, which narrows the ground state's gap by 0.12 eV. DD-RSH-CAM's share of exact exchange falls from 100% at short range to 24% at long range, which is the inverse of the crystal's electronic permittivity, and is half way between at 0.3 Å. Where a band edge is made of d levels whose shell isn't full, DD-RSH-CAM's gap can be far too wide: by 1 to 3 eV in the monoxides from MnO to NiO (Liu et al., 2020, J. Phys.: Condens. Matter 32, 015502). In our tests it is 0.7 eV too wide in TiO₂, whose shell is empty, and in LiCoO₂, whose cobalt has no moment, it is 6.5 eV where HSE06 gives 4.2.", "As the Fermi level rises through the gap, the defect's charge goes from +2 to +1, then 0. (+2/+1) lies 4.36 eV above the valence-band top and 2.70 eV below the conduction-band bottom. (+1/0) lies 5.11 eV above the valence-band top and 1.95 eV below the conduction-band bottom. No negative state was found to be stable in the gap.", "Counting from the valence-band top, the study from r²SCAN's energies, in HSE06's gap of 5.7 eV, has (+2/+1) at 3.47 eV; (+1/0) at 4.27 eV. That puts (+2/+1) 2.26 eV and (+1/0) 1.45 eV below HSE06's conduction-band bottom.", "At a charge of +2, its 2 nearest Hf (at first 2.07 Å away) move about 0.15 Å outwards. At a charge of +1, with one unpaired electron and 49% of the atoms' spin on two Hf, its 2 nearest Hf (at first 2.07 Å away) move about 0.1 Å outwards. At a charge of 0, its 2 nearest Hf (at first 2.07 Å away) move by under 0.05 Å on average.", "No run was made at a negative charge, since the search stops where PBEsol shows no level of the defect's own for more electrons, so such a state isn't ruled out.", "The remaining notes are on the crystal's structure and ground state.", "The crystal lies 7 meV per atom above another structure of this formula, one from the Materials Project in space group Pnma."]}, "run_times": {"this_property": ["Our DFT code, r²SCAN DFPT permittivity and Born charges with their ground state (10 atoms, 75 k-points, further k-points of its own for the field's response): 13 s on 4 vCPUs (AMD EPYC).", "Our DFT code, RPA@r²SCAN dielectric matrix at one q-point with its ground state (10 atoms, 4 k-points, 1,228 empty bands, 150 eV screening cutoff): 16 s on 16 vCPUs (AMD EPYC).", "Our DFT code, DD-RSH-CAM single point (10 atoms, 75 k-points): 30 s on 16 vCPUs (AMD EPYC).", "Our DFT code, DD-RSH-CAM's screened stand-in single point with band energies (10 atoms, 75 k-points, bands at 2 k-points): 41 s on 16 vCPUs (AMD EPYC).", "Our DFT code, HSE06 single point with band energies (10 atoms, 75 k-points, bands at 2 k-points): 29 s on 16 vCPUs (AMD EPYC).", "Our DFT code, r²SCAN single point with band energies (10 atoms, 5×5×5 k-mesh, bands at 4 k-points): 9 s on 4 vCPUs (AMD EPYC).", "Our DFT code, r²SCAN DFPT Γ-point phonons, permittivity and Born charges with their ground state (10 atoms, 75 k-points, further k-points of its own for the field's response): 50 s on 4 vCPUs (Intel Xeon 6975P-C).", "pydefect, finite-size charge corrections, 9 runs: 2 to 3 s each on 4 vCPUs, summing to 22 s.", "Its runs, timed or not, include those on the perfect crystal, and the semilocal search for the defect's structures."]}}